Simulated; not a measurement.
{"formula": "C6H9N3S3", "space_group": "P6_3/m", "property": "lattice thermal conductivity", "of": {"temperature_K": 300}, "method": {"name": "the phonons' Boltzmann equation with three-phonon, four-phonon and isotope scattering, and wave-like tunnelling between branches, on forces from r²SCAN+rVV10", "program": "The DFT code, phono3py 4.13 and FourPhonon 1.3, with our own scripts for the force constants", "known_error": "In our tests near 300 K, some in PBEsol, crystals that were too anharmonic for this method or had imaginary modes came out at 0.3 to 4 times the measured value."}, "notes": ["An element's sites are numbered in the order in which the structure lists them.", "Wavevectors q are in the reciprocal axes of the conventional cell.", "The remaining notes are on the crystal's structure and ground state.", "In a crystal of molecules, the gap in r²SCAN+rVV10 was typically 35 to 45% narrower than by G₀W₀ in our tests."], "caution": "Some of these results are doubtful; see the notes after them.", "values": {"conductivity_W_per_m_K": null}, "structure": {"cell": {"a": 8.728, "c": 6.669}, "sites": [["C", "6h", 0.0462, 0.1659, 0.25], ["C", "6h", 0.4786, 0.0817, 0.25], ["H", "6h", 0.464, 0.4188, 0.25], ["H", "12i", 0.1577, 0.6682, 0.6159], ["N", "6h", 0.1767, 0.1263, 0.25], ["S", "6h", 0.1217, 0.392, 0.25]], "relaxed_in": "r²SCAN+rVV10", "starting_structure": "a measured one from the Crystallography Open Database"}, "ground_state": {"method": "r²SCAN+rVV10", "program": "dft", "energy_above_hull_meV_per_atom": 180, "magnetic_order": "none"}, "notes_on_the_results": {"notes": ["The conductivity isn't settled, since the calculation gives its phonons a mean width of 28.1% of their frequencies, counting none as over 100%, which is too wide for the method, whose limit is 8%. That width may be the method's error, since the crystal has stiff bonds, with phonons up to 3134 cm⁻¹, and where such bonds swing, as in a molecular ion, this method can overstate four-phonon scattering. Without four-phonon scattering, whose calculated rates are unsure once they are so high, the mean width would be 3.3%. The fitted force constants give no imaginary phonon.", "Much of the heat would pass by tunnelling between modes, which this method overestimates in a crystal of weakly bound layers, chains or molecules. The solution itself came to 3.09 W/(m K), as a mean over directions. That and the figures below may be far off, and count as no values. In our tests, crystals that were too anharmonic mostly came out at 0.4 to 0.9 times their measured conductivities, but CuI at 4 times. The force constants were fitted to the forces in 34 randomly displaced supercells, with Born charges found by perturbation theory with r²SCAN.", "By direction, the solution came to 2.95 W/(m K) in the plane of a and b, and 3.37 along c. The lowest isn't settled, since much of it is tunnelling between modes, which this method overestimates across weakly bound layers or chains.", "The heat capacity is 1.69 MJ/(m³ K). In displacements as large as classical thermal motion's, the cubic forces are 13% of the harmonic ones. The strongest bonds set that figure, which says little of a loosely held atom. Over all the modes, most of which carry little heat, the phonons' widths are on average 28.1% of their frequencies, and would be 3.3% without four-phonon scattering. Four-phonon collisions make 31% of the scattering of those that carry the heat.", "Half of the heat is carried by phonons below 44 cm⁻¹, and nine tenths below 76, in a spectrum that reaches 3134 and whose widest gap runs from 1512 to 3029. Half is carried by free paths of over 7.3 nm, in modes that hold 1.5% of the heat capacity. Half is carried by phonons that are faster than 2.8 km/s, and half by those that live longer than 2.9 ps. These medians follow whichever modes still carry the heat, so more scattering can raise them.", "By frequency, 19% of the heat is carried below 30 cm⁻¹, and from there, in steps of 10 cm⁻¹, the shares are 9, 35, 11, 10, 7, 3 and 2%, with 4% above 100. By branch, counted from the lowest at each wavevector, the first 6 carry 16, 23, 18, 15, 9 and 6%, and the other 120 together 13%.", "These are the 8 modes with the largest shares of the heat on this mesh of 125 wavevectors, each with its number of equivalent wavevectors, its frequency, speed and lifetime, and their joint share: branch 2 at q = (1/5, 0, 0), ×6, 28 cm⁻¹, 3.1 km/s, 10 ps, 9.4%; branch 4 at q = (1/5, 0, 1/5), ×12, 44 cm⁻¹, 3.4 km/s, 3.7 ps, 8.1%; branch 1 at q = (1/5, 0, 1/5), ×12, 29 cm⁻¹, 2.9 km/s, 4.2 ps, 7.0%; branch 3 at q = (1/5, 0, 0), ×6, 42 cm⁻¹, 3.8 km/s, 4.8 ps, 6.5%; branch 3 at q = (1/5, 0, 2/5), ×12, 43 cm⁻¹, 3.5 km/s, 2.9 ps, 5.3%; branch 2 at q = (1/5, 1/5, 1/5), ×12, 48 cm⁻¹, 2.7 km/s, 3.9 ps, 4.0%; branch 3 at q = (1/5, 1/5, 0), ×6, 48 cm⁻¹, 2.8 km/s, 6.0 ps, 3.5%; branch 2 at q = (1/5, 0, 1/5), ×12, 37 cm⁻¹, 2.8 km/s, 2.2 ps, 3.1%. The modes nearest Γ also stand for the longer waves that the mesh misses, so their shares, and those of the lowest frequencies, depend on the mesh. The four-phonon rates are sampled at random, so the lifetime and share of a mode that is scattered mostly that way can be far off.", "It would be 18% higher without four-phonon scattering, the same with one isotope of each element, and 1% lower by relaxation times, which treat every collision as resisting the flow. Tunnelling between modes gives 75% of it, or 2.3 W/(m K), which is left out of the shares of the heat above. Our own correction for the longest sound waves, which phono3py's mesh samples poorly, gives 4% of the conductivity. In grains of 100 nm, whose walls scatter every phonon, it is 3.01 W/(m K), or 97% as much. That includes 2.3 W/(m K) of tunnelling, which was calculated again with the walls' scattering added to the modes' widths. Of the heat in those grains, tunnelling aside, half is carried below 46 cm⁻¹ and nine tenths below 78, and the lowest three branches carry 55%. Tunnelling isn't calculated again for the mean values without four-phonon scattering and with one isotope of each element, but is held at 2.3 W/(m K).", "By the fitted force constants, the lowest optical mode at Γ is 37 cm⁻¹, moving the atoms mostly perpendicular to c, with 45% of its kinetic energy on S, 32% on C (17% on C1 and 15% on C2) and 20% on N; and the lowest mode of the waves that double the cell, at A, is 22 cm⁻¹, moving the atoms mostly perpendicular to c, with 44% of its kinetic energy on S, 32% on C (16% on C1 and 16% on C2) and 19% on N. Under 40 cm⁻¹ the fit can be off by tens of cm⁻¹, and can hide a weak instability. A mode can be low because its atoms are heavy, so these shares needn't show which atom is held most loosely.", "At 300 K its phonons are strongly damped. Heat then also shifts their frequencies, which is left out, and can change the value by a third or more. The widths and the four-phonon share may be too high, and the conductivity too low, since the crystal has stiff bonds, with phonons up to 3134 cm⁻¹, and where such bonds swing, as in a molecular ion, this method can overstate four-phonon scattering. Hydrogen's zero-point motion is large, and its effect on the force constants is left out. In our test, r²SCAN gave LiH 1.5 times its measured conductivity, and NaH 3 times a pressed pellet's.", "In its harmonic spectrum, by frozen waves, a mode at Γ or on the zone's boundary is too soft, beside the calculation's noise, to be sure of its frequency or that it's real.", "The remaining notes are on the crystal's structure and ground state.", "Its volume ends 8% smaller than in the measured structure from which it began. The calculation leaves out thermal and zero-point expansion."]}, "run_times": {"this_property": ["Drawing of randomly displaced supercells: 4 s on 4 vCPUs (AMD EPYC).", "r²SCAN+rVV10 single point, 38 runs: from 6 s (168 atoms, 2 k-points) to 53 s (210 atoms, 4 k-points) on 16 vCPUs, summing to 11 min.", "r²SCAN DFPT permittivity and Born charges with their ground state (42 atoms, 36 k-points, further k-points of its own for the field's response): 25 s on 16 vCPUs (Intel Xeon).", "phono3py and FourPhonon, phonon Boltzmann transport with three-phonon scattering and randomly sampled four-phonon processes, after a fit of force constants to given forces (42 atoms, 125 three-phonon q-points): 4.3 min on 16 vCPUs (AMD EPYC).", "Together these used 4.1 vCPU-hours."]}}